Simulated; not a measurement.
{"subject": "Diffusion of Ta along the coincidence interface of Cu(111) with N-terminated TiN(111)", "series": ["Solutes and the host's own atoms diffusing along the coincidence interface of Cu(111) with N-terminated TiN(111), in which the moving element changes", "Diffusion of Ta along interfaces of Cu (fcc), in which the liner or cap changes"], "method": "Plane-wave PAW r²SCAN, at a cutoff of 510 eV, with no spin–orbit coupling, zero-point energy, tunnelling or entropy. The periodic cell has 147 sites and one defect, 8.8 Å from its images. Its size is fixed, as are the atoms at its second interface, 14.0 Å away through the Cu and 8.9 Å on the other side. The perfect crystal's cell has 108 sites, and meshes that are about as dense. A learned potential proposed the defect's forms and the hops between them, some of several atoms at once, from 4.5 Å into the Cu, where heights are negative, to 1.0 Å beyond the interface. The guest wasn't tried on the sites of the TiN or inside that, where it may lie lower. An optimiser of ours then relaxed on r²SCAN's forces the forms that might be lowest, and the forms and saddles of the lowest routes, aiming at 0.03 eV/Å, on 6 k-points and with a Gaussian smearing of 0.25 eV. It passed by those of the host's hops that the potential, corrected by the case's DFT results, put about 0.3 eV or more under their route's top. Hops in which atoms pass from site to site in a ring round the cell were left out. Each relaxed hop was traced from end to end, in steps that move no atom by more than about 1 Å, so a short one may have no points but its ends and its top. No frequencies were calculated. Each energy is a single point on 36 k-points, with a search for lower electronic states, extrapolated from a smearing of 0.15 eV. There the program solves a few k-points and interpolates to the rest, and the search's trials take a coarser mesh. The other methods are such single points on r²SCAN's deciding structures, on 36 k-points, scaled to their own volume of Cu: PBEsol (480 eV, lengths × 0.9964) and RPBE (480 eV, lengths × 1.0269). Lengths, charges and moments are r²SCAN's. A route is a chain of hops that carries Ta on without end, at least partly along the named direction, and its migration barrier is its highest point over that defect's lowest form. A guest and its vacancy or extra atom travel together, within about half the cell's width, so routes on which they part are left out. Each activation energy counts from the lowest state in its own cell, so where the interface binds the mover it can have a higher one than the crystal and still carry more. An activation energy adds the cost of forming that defect from the lowest state of Ta in the same cell, with the host's atoms taken from or given to the perfect crystal.", "known_errors": "In random cases without a gap, a second search, twice as hard and on another potential, changed the easiest direction's value by 0.03 eV on average (2% of the mean value), and by over 0.1 eV in 4 of 32, and the other direction's by 0.02 eV on average (1% of the mean value), and by over 0.1 eV in 3 of 32. In tests, mostly of metals' grain boundaries, a new search in a cell of about twice the area changed the easiest direction's value by 0.15 eV on average (8% of the mean value), and by over 0.1 eV in 7 of 12, and the other direction's by 0.13 eV on average (6% of the mean value), and by over 0.1 eV in 3 of 11. One ordered boundary or interface at 0 K isn't a real one, which is more disordered and has many routes.", "lab_check": "This sort missed its lab check, of activation energies along wires' interfaces. Differences between liners or caps were off by 0.39 eV, or 128% of their measured size. Real liners and caps are often amorphous, and ours are crystals.", "clean_interface": {"method": "r²SCAN", "surface_cells_of_wire_and_partner": [4, 3], "angle_between_their_shortest_lattice_vectors_deg": 30.0, "wire_strain_percent": 0, "partner_principal_strains_percent": [-2.4, -2.4], "wire_thickness_A": 14.0, "partner_thickness_A": 8.9, "wire_atoms_in_a_full_layer": 12, "wire_atoms_added_at_the_interface": 0, "wires_outer_layers": [{"atoms": 12, "spacing_from_the_partners_first_layer_A": 1.69}], "pairs_across_the_interface": {"Cu-N": {"shortest_A": 1.9, "within_2.44_A": {"pairs_per_nm2": 31.6, "mean_A": 2.13}}, "Cu-Ti": {"shortest_A": 2.81, "within_3.5_A": {"pairs_per_nm2": 27.1, "mean_A": 3.06}}}, "work_of_separation_J_m2": 2.07, "work_of_parting_one_layer_within_the_wire_J_m2": 3.47, "found_by": "learned potentials' searches over translations and the number of the wire's atoms, with the lowest forms relaxed in r²SCAN. The orientation and termination were chosen, and the interface was kept sharp."}, "doubts": ["Some of these results are doubtful; see the notes after them."], "in_the_perfect_crystal": [{"defect": "Ta on a site", "searched": {"PET-MAD": {"starts": 5, "forms": 1}, "r²SCAN": {"forms": 1}}, "forms": [{"form": "A", "Ta": {"neighbours_A": {"Cu": [2.59, 2.59, 2.59, 2.59, 2.59, 2.59, 2.59, 2.59, 2.59, 2.59, 2.59, 2.59]}, "next_atom_beyond_those_A": 3.57, "Voronoi_volume_A3": 12.3, "from_the_nearest_Cu_site_A": 0.0, "Bader_charge_e": 1.17, "moment_muB": 0.0}, "over_the_lowest_form_eV": {"r²SCAN": 0.0}}], "lowest_form_over_the_lowest_state_of_Ta_here_eV": {"r²SCAN": 0.0, "PBEsol": 0.0, "RPBE": 0.0}}, {"defect": "Ta in place of Cu, with one Cu vacancy", "searched": {"PET-MAD": {"starts": 20, "forms": 6, "paths": 8}, "r²SCAN": {"forms": 6, "paths": 2}}, "forms": [{"form": "A", "Ta": {"neighbours_A": {"Cu": [2.59, 2.59, 2.59, 2.59, 2.59, 2.59, 2.59, 2.59, 2.6, 2.6, 2.6, 2.6]}, "next_atom_beyond_those_A": 3.57, "Voronoi_volume_A3": 12.3, "from_the_nearest_Cu_site_A": 0.01, "Bader_charge_e": 1.17, "moment_muB": 0.0}, "emptiest_Cu_site_before_it_was_emptied": {"neighbours_A": {"Cu": [2.53, 2.53, 2.53, 2.53, 2.53, 2.53, 2.53, 2.53, 2.53, 2.53, 2.53, 2.53]}, "next_atom_beyond_those_A": 3.58, "Voronoi_volume_A3": 11.4}, "nearest_atom_to_that_site_now_A": 2.48, "Ta_to_that_A": 6.68, "over_the_lowest_form_eV": {"r²SCAN": 0.0}}, {"form": "B", "Ta": {"neighbours_A": {"Cu": [2.55, 2.55, 2.55, 2.55, 2.58, 2.58, 2.64, 2.64, 2.64, 2.64, 2.67]}, "next_atom_beyond_those_A": 3.39, "Voronoi_volume_A3": 13.5, "from_the_nearest_Cu_site_A": 0.16, "Bader_charge_e": 1.19, "moment_muB": 0.0}, "emptiest_Cu_site_before_it_was_emptied": {"neighbours_A": {"Cu": [2.53, 2.53, 2.53, 2.53, 2.53, 2.53, 2.53, 2.53, 2.53, 2.53, 2.53, 2.53]}, "next_atom_beyond_those_A": 3.58, "Voronoi_volume_A3": 11.4}, "nearest_atom_to_that_site_now_A": 2.36, "Ta_to_that_A": 2.36, "over_the_lowest_form_eV": {"r²SCAN": 0.01}}, {"form": "C", "Ta": {"neighbours_A": {"Cu": [2.58, 2.58, 2.58, 2.58, 2.59, 2.59, 2.6, 2.6, 2.6, 2.6, 2.61, 2.62]}, "next_atom_beyond_those_A": 3.55, "Voronoi_volume_A3": 12.3, "from_the_nearest_Cu_site_A": 0.03, "Bader_charge_e": 1.18, "moment_muB": 0.0}, "emptiest_Cu_site_before_it_was_emptied": {"neighbours_A": {"Cu": [2.53, 2.53, 2.53, 2.53, 2.53, 2.53, 2.53, 2.53, 2.53, 2.53, 2.53, 2.53]}, "next_atom_beyond_those_A": 3.58, "Voronoi_volume_A3": 11.4}, "nearest_atom_to_that_site_now_A": 2.41, "Ta_to_that_A": 5.03, "over_the_lowest_form_eV": {"r²SCAN": 0.02}}, {"form": "D", "Ta": {"neighbours_A": {"Cu": [2.58, 2.58, 2.58, 2.59, 2.59, 2.59, 2.59, 2.59, 2.59, 2.59, 2.59, 2.59]}, "next_atom_beyond_those_A": 3.57, "Voronoi_volume_A3": 12.2, "from_the_nearest_Cu_site_A": 0.0, "Bader_charge_e": 1.17, "moment_muB": 0.0}, "emptiest_Cu_site_before_it_was_emptied": {"neighbours_A": {"Cu": [2.53, 2.53, 2.53, 2.53, 2.53, 2.53, 2.53, 2.53, 2.53, 2.53, 2.53, 2.53]}, "next_atom_beyond_those_A": 3.58, "Voronoi_volume_A3": 11.4}, "nearest_atom_to_that_site_now_A": 2.48, "Ta_to_that_A": 3.58, "over_the_lowest_form_eV": {"r²SCAN": 0.06}}], "lowest_form_over_the_lowest_state_of_Ta_here_eV": {"r²SCAN": 1.12, "PBEsol": 1.22, "RPBE": 0.97}, "main_hops": [{"hop": 1, "between_forms": ["B", "B"], "atoms_that_move_A": [["Ta", 2.2]], "Ta_at_the_top": {"neighbours_A": {"Cu": [2.45, 2.45, 2.45, 2.45, 2.75, 2.75, 2.75, 2.75]}, "next_atom_beyond_those_A": 3.27, "Voronoi_volume_A3": 15.1, "Bader_charge_e": 1.21, "moment_muB": 0.0}, "top_over_its_two_ends_eV": {"r²SCAN": [0.76, 0.76]}, "top_over_the_lowest_form_eV": {"r²SCAN": 0.77}}], "lowest_route_in_any_direction": {"hops_in_a_repeat": 5, "repeat_A": 2.53, "highest_hop": 1, "migration_barrier_eV": {"r²SCAN": 0.77, "PBEsol": 0.75, "RPBE": 0.79}}}, {"defect": "Ta as an interstitial, or on a site beside an interstitial Cu atom", "not_calculated": "The learned potential put this defect's forms, and any routes that it found, over 1 eV above another's."}], "at_the_interface": [{"defect": "Ta on a site", "searched": {"PET-MAD": {"starts": 20, "forms": 4}, "r²SCAN": {"forms": 1}}, "forms": [{"form": "A", "Ta": {"height_A": -0.37, "neighbours_A": {"N": [1.99, 2.0, 2.08]}, "next_atom_beyond_those_A": 2.57, "Voronoi_volume_A3": 11.0, "from_the_nearest_Cu_site_A": 0.8, "Bader_charge_e": 1.94, "moment_muB": 0.0}, "over_the_lowest_form_eV": {"r²SCAN": 0.0}}], "lowest_form_over_the_lowest_state_of_Ta_here_eV": {"PBEsol": 0.0}}, {"defect": "Ta in place of Cu, with one Cu vacancy", "searched": {"PET-MAD": {"starts": 96, "forms": 61, "paths": 307}, "r²SCAN": {"forms": 12, "paths": 13, "further_tops_looked_at": 14}}, "forms": [{"form": "A", "Ta": {"height_A": -0.36, "neighbours_A": {"N": [1.96, 1.98, 2.05]}, "next_atom_beyond_those_A": 2.54, "Voronoi_volume_A3": 12.0, "from_the_nearest_Cu_site_A": 0.81, "Bader_charge_e": 2.01, "moment_muB": 0.0}, "emptiest_Cu_site_before_it_was_emptied": {"height_A": -0.81, "neighbours_A": {"N": [2.17, 2.18]}, "next_atom_beyond_those_A": 2.51, "Voronoi_volume_A3": 10.9}, "nearest_atom_to_that_site_now_A": 2.16, "Ta_to_that_A": 2.32, "over_the_lowest_form_eV": {"r²SCAN": 0.0}}, {"form": "B", "Ta": {"height_A": -0.35, "neighbours_A": {"N": [1.98, 1.99, 2.04]}, "next_atom_beyond_those_A": 2.56, "Voronoi_volume_A3": 11.3, "from_the_nearest_Cu_site_A": 0.84, "Bader_charge_e": 1.99, "moment_muB": 0.0}, "emptiest_Cu_site_before_it_was_emptied": {"height_A": -0.81, "neighbours_A": {"N": [2.17, 2.18]}, "next_atom_beyond_those_A": 2.51, "Voronoi_volume_A3": 10.9}, "nearest_atom_to_that_site_now_A": 1.95, "Ta_to_that_A": 4.75, "host_atoms_well_off_their_sites": 1, "over_the_lowest_form_eV": {"r²SCAN": 0.02}}, {"form": "C", "Ta": {"height_A": -0.36, "neighbours_A": {"N": [1.96, 1.98, 2.05]}, "next_atom_beyond_those_A": 2.54, "Voronoi_volume_A3": 12.0, "from_the_nearest_Cu_site_A": 0.81, "Bader_charge_e": 2.01, "moment_muB": 0.0}, "emptiest_Cu_site_before_it_was_emptied": {"height_A": -0.81, "neighbours_A": {"N": [2.17, 2.18]}, "next_atom_beyond_those_A": 2.51, "Voronoi_volume_A3": 10.9}, "nearest_atom_to_that_site_now_A": 2.17, "Ta_to_that_A": 2.31, "over_the_lowest_form_eV": {"r²SCAN": 0.05}}, {"form": "D", "Ta": {"height_A": -0.46, "neighbours_A": {"N": [1.97, 2.05, 2.06]}, "next_atom_beyond_those_A": 2.58, "Voronoi_volume_A3": 11.7, "from_the_nearest_Cu_site_A": 0.92, "Bader_charge_e": 2.02, "moment_muB": 0.0}, "emptiest_Cu_site_before_it_was_emptied": {"height_A": -0.96, "neighbours_A": {"N": [1.9], "Cu": [2.44, 2.44, 2.44, 2.51, 2.51, 2.51, 2.56, 2.56, 2.56]}, "next_atom_beyond_those_A": 3.3, "Voronoi_volume_A3": 10.6}, "nearest_atom_to_that_site_now_A": 1.72, "Ta_to_that_A": 1.72, "over_the_lowest_form_eV": {"r²SCAN": 1.3}}], "lowest_form_over_the_lowest_state_of_Ta_here_eV": {"r²SCAN": 0.0, "PBEsol": 0.11, "RPBE": 0.0}, "main_hops": [{"hop": 1, "between_forms": ["D", "A"], "atoms_that_move_A": [["Cu", 3.08], ["Ta", 1.81]], "Ta_at_the_top": {"height_A": -0.55, "neighbours_A": {"N": [1.93, 2.02]}, "next_atom_beyond_those_A": 2.47, "Voronoi_volume_A3": 13.4, "Bader_charge_e": 1.92, "moment_muB": 0.0}, "top_over_its_two_ends_eV": {"r²SCAN": [1.06, 2.36]}, "top_over_the_lowest_form_eV": {"r²SCAN": 2.36}}], "lowest_route_along_[-101]": {"hops_in_a_repeat": 8, "repeat_A": {"[-101]": 5.06, "[1-21]": 0.0}, "highest_hop": 1, "migration_barrier_eV": {"r²SCAN": 2.36, "PBEsol": 2.3, "RPBE": 2.43}}, "lowest_route_along_[1-21]": {"hops_in_a_repeat": 8, "repeat_A": {"[-101]": 2.53, "[1-21]": 4.38}, "highest_hop": 1, "migration_barrier_eV": {"r²SCAN": 2.36, "PBEsol": 2.3, "RPBE": 2.43}}}, {"defect": "Ta as an interstitial, or on a site beside an interstitial Cu atom", "not_calculated": "The learned potential put this defect's forms, and any routes that it found, over 1 eV above another's."}], "result": {"in the perfect crystal": {"carried_in_r²SCAN_by": "Ta in place of Cu, with one Cu vacancy", "activation_energy_eV": {"r²SCAN": 1.89, "PBEsol": 1.97, "RPBE": 1.76}}, "along [-101]": {"carried_in_r²SCAN_by": "Ta in place of Cu, with one Cu vacancy", "activation_energy_eV": {"r²SCAN": 2.36, "PBEsol": 2.41, "RPBE": 2.43}}, "along [1-21]": {"carried_in_r²SCAN_by": "Ta in place of Cu, with one Cu vacancy", "activation_energy_eV": {"r²SCAN": 2.36, "PBEsol": 2.41, "RPBE": 2.43}}, "easiest_top_over_the_lowest_state_in_the_perfect_crystal_eV": {"r²SCAN": -0.19, "PBEsol": -0.27, "RPBE": -0.41}, "easiest_direction_less_the_perfect_crystal_eV": {"r²SCAN": 0.47, "PBEsol": 0.44, "RPBE": 0.67}, "with_the_segregation_energy_counted": {"about": "That difference plus the segregation energy is the change in the activation energy of the flux of Ta, while it's dilute and in equilibrium with the perfect crystal. A strongly bound one soon fills its sites, and then gains less.", "easiest_direction_less_the_perfect_crystal_eV": {"r²SCAN": -2.07, "PBEsol": -2.24, "RPBE": -2.17}, "agreement": "The methods agree on the sign. In r²SCAN, PBEsol and RPBE that flux has a lower activation energy along the interface. They span 0.17 eV, or 8% of the largest."}, "log10_rates": {"about": "The common logarithm of (kT/h) exp(−E/kT), per second, with that activation energy as E. The prefactor is assumed, and entropies and correlation are left out, so it may be off by a few powers of ten.", "at_100_C": {"easiest direction": {"r²SCAN": -19.0, "PBEsol": -19.7, "RPBE": -19.9, "spread": 0.9}, "perfect crystal": {"r²SCAN": -12.6, "PBEsol": -13.7, "RPBE": -10.9, "spread": 2.8}}, "at_400_C": {"easiest direction": {"r²SCAN": -4.5, "PBEsol": -4.9, "RPBE": -5.0, "spread": 0.5}, "perfect crystal": {"r²SCAN": -1.0, "PBEsol": -1.6, "RPBE": -0.0, "spread": 1.6}}}}, "structures": {"of": "Ta in place of Cu, with one Cu vacancy, at the interface, relaxed in r²SCAN", "cell_A": [[7.5849, 4.3791, 0.0], [-7.5849, 4.3791, 0.0], [0.0, 0.0, 22.9093]], "interface_at_z_A": 11.45, "symbols": "Ti Ti Ti N N N Ti Ti Ti N N N Ti Ti Ti N N N Cu Cu Cu Cu Cu Cu Cu Cu Cu Cu Cu Cu N N N Ti Ti Ti N N N Ti Ti Ti N N N N N N Ti Ti Ti N N N Ti Ti Ti N N N N N N Ti Ti Ti N N N Ti Ti Ti N N N Cu Cu Cu Cu Cu Cu Cu Cu Cu Cu Cu Cu Cu Cu Cu Cu Cu Cu Cu Cu Cu Cu Cu Cu Cu Cu Cu Cu Cu Cu Cu Cu Cu Cu Cu Cu Cu Cu Cu Cu Cu Cu Cu Cu Cu Cu Cu Cu Cu Cu Cu Cu Cu Cu Cu Cu Cu Cu Cu Cu Cu Cu Cu Cu Cu Cu Cu Cu Cu Cu Ta", "lowest_form_A": [[1.69, 2.92, 18.44], [1.68, 0.01, 18.44], [4.21, 1.46, 18.44], [-0.0, 2.92, 19.38], [5.05, 0.01, 19.52], [2.52, 1.47, 19.52], [-0.84, 7.3, 18.44], [-0.85, 4.39, 18.44], [1.68, 5.84, 18.44], [-2.53, 7.3, 19.38], [2.52, 4.38, 19.52], [-0.0, 5.84, 19.52], [4.22, 7.3, 18.44], [4.21, 4.39, 18.44], [6.73, 5.84, 18.44], [2.52, 7.3, 19.38], [7.58, 4.38, 19.52], [5.05, 5.84, 19.52], [-0.0, 2.92, 21.28], [1.27, 0.71, 21.13], [3.8, 0.76, 21.13], [2.5, 2.93, 21.13], [-2.53, 7.3, 21.28], [-1.26, 5.09, 21.13], [1.27, 5.14, 21.13], [-0.03, 7.31, 21.13], [2.52, 7.3, 21.28], [3.8, 5.09, 21.13], [6.33, 5.14, 21.13], [5.03, 7.31, 21.13], [0.15, 2.95, 12.2], [5.08, 0.02, 12.28], [2.58, 1.5, 12.25], [3.4, 0.03, 13.38], [0.86, 1.44, 13.45], [3.46, 2.94, 13.51], [1.71, 0.01, 14.67], [4.25, 1.46, 14.68], [1.71, 2.94, 14.67], [2.54, 1.49, 15.92], [0.04, 2.94, 15.9], [5.09, 0.03, 15.86], [0.85, 1.47, 17.13], [3.38, 2.93, 17.13], [3.39, 0.01, 17.11], [-2.52, 7.34, 12.39], [2.56, 4.36, 12.23], [0.04, 5.86, 12.31], [0.85, 4.46, 13.39], [-1.66, 5.86, 13.28], [0.87, 7.33, 13.27], [-0.82, 4.4, 14.64], [1.71, 5.86, 14.66], [-0.82, 7.32, 14.67], [0.02, 5.86, 15.88], [-2.52, 7.31, 15.9], [2.54, 4.38, 15.91], [-1.67, 5.85, 17.12], [0.85, 7.31, 17.12], [0.85, 4.4, 17.12], [2.57, 7.33, 12.36], [7.6, 4.43, 12.32], [5.1, 5.84, 12.28], [5.94, 4.4, 13.35], [3.4, 5.86, 13.36], [5.96, 7.32, 13.3], [4.24, 4.42, 14.68], [6.76, 5.87, 14.66], [4.26, 7.31, 14.64], [5.09, 5.84, 15.87], [2.53, 7.32, 15.87], [7.62, 4.41, 15.88], [3.39, 5.86, 17.11], [5.91, 7.31, 17.11], [5.91, 4.4, 17.12], [1.19, 2.15, 0.31], [2.46, -0.02, 0.31], [4.98, -0.03, 0.26], [3.7, 2.16, 0.3], [2.38, 1.4, 2.37], [1.12, 3.59, 2.36], [-1.42, 3.59, 2.35], [-0.15, 1.39, 2.35], [1.05, 0.63, 4.41], [-0.22, 2.82, 4.4], [2.31, 2.83, 4.42], [3.57, 0.64, 4.41], [2.24, -0.12, 6.48], [0.98, 2.06, 6.46], [3.5, 2.07, 6.49], [4.75, -0.12, 6.44], [0.91, 3.5, 8.54], [2.13, 1.32, 8.59], [-0.37, 1.28, 8.47], [-1.65, 3.5, 8.45], [3.33, 0.62, 10.57], [0.7, 0.39, 10.5], [-0.56, 2.72, 10.38], [-1.33, 6.53, 0.31], [-0.07, 4.36, 0.31], [2.45, 4.35, 0.27], [1.18, 6.54, 0.3], [-0.14, 5.77, 2.37], [-1.41, 7.96, 2.36], [-3.94, 7.97, 2.36], [-2.68, 5.77, 2.35], [-1.48, 5.01, 4.41], [-2.75, 7.2, 4.42], [-0.22, 7.2, 4.42], [1.06, 5.0, 4.42], [-0.28, 4.24, 6.45], [-1.55, 6.44, 6.48], [0.98, 6.42, 6.46], [2.25, 4.24, 6.49], [-1.55, 7.85, 8.58], [-0.36, 5.63, 8.53], [-2.9, 5.7, 8.51], [-4.18, 7.85, 8.61], [-0.26, 6.82, 10.62], [-1.74, 4.89, 10.53], [-2.83, 7.13, 10.52], [3.72, 6.53, 0.32], [4.99, 4.36, 0.32], [7.51, 4.35, 0.26], [6.23, 6.54, 0.3], [4.91, 5.77, 2.37], [3.65, 7.97, 2.36], [1.11, 7.97, 2.36], [2.38, 5.77, 2.36], [3.58, 5.01, 4.44], [2.31, 7.2, 4.42], [4.84, 7.2, 4.41], [6.1, 5.0, 4.41], [4.78, 4.24, 6.52], [3.51, 6.44, 6.49], [6.03, 6.43, 6.44], [7.31, 4.24, 6.45], [3.46, 7.88, 8.56], [4.71, 5.69, 8.57], [2.16, 5.66, 8.54], [0.93, 7.82, 8.5], [4.62, 7.13, 10.71], [5.88, 4.91, 10.63], [3.4, 4.99, 10.53], [2.17, 7.14, 10.51], [1.87, 2.91, 11.09]], "top_of_the_easiest_route_A": [[1.69, 2.92, 18.44], [1.68, 0.01, 18.44], [4.21, 1.46, 18.44], [-0.0, 2.92, 19.38], [5.05, 0.01, 19.52], [2.52, 1.47, 19.52], [-0.84, 7.3, 18.44], [-0.85, 4.39, 18.44], [1.68, 5.84, 18.44], [-2.53, 7.3, 19.38], [2.52, 4.38, 19.52], [-0.0, 5.84, 19.52], [4.22, 7.3, 18.44], [4.21, 4.39, 18.44], [6.73, 5.84, 18.44], [2.52, 7.3, 19.38], [7.58, 4.38, 19.52], [5.05, 5.84, 19.52], [-0.0, 2.92, 21.28], [1.27, 0.71, 21.13], [3.8, 0.76, 21.13], [2.5, 2.93, 21.13], [-2.53, 7.3, 21.28], [-1.26, 5.09, 21.13], [1.27, 5.14, 21.13], [-0.03, 7.31, 21.13], [2.52, 7.3, 21.28], [3.8, 5.09, 21.13], [6.33, 5.14, 21.13], [5.03, 7.31, 21.13], [-0.03, 2.97, 12.38], [5.03, 0.04, 12.28], [2.54, 1.59, 12.24], [3.34, 0.06, 13.28], [0.81, 1.49, 13.28], [3.31, 2.91, 13.54], [1.66, 0.04, 14.65], [4.19, 1.47, 14.66], [1.64, 2.94, 14.69], [2.5, 1.47, 15.89], [-0.02, 2.93, 15.88], [5.02, 0.04, 15.87], [0.82, 1.47, 17.12], [3.35, 2.93, 17.12], [3.36, 0.02, 17.12], [-2.64, 7.35, 12.2], [2.46, 4.41, 12.3], [-0.01, 5.88, 12.27], [0.79, 4.42, 13.42], [-1.72, 5.89, 13.33], [0.8, 7.34, 13.38], [-0.89, 4.41, 14.65], [1.66, 5.86, 14.68], [-0.89, 7.33, 14.65], [-0.03, 5.86, 15.89], [-2.54, 7.33, 15.9], [2.51, 4.41, 15.92], [-1.7, 5.85, 17.12], [0.82, 7.32, 17.12], [0.82, 4.4, 17.12], [2.48, 7.32, 12.38], [7.55, 4.38, 12.28], [5.0, 5.85, 12.26], [5.87, 4.45, 13.32], [3.35, 5.91, 13.37], [5.86, 7.34, 13.34], [4.19, 4.41, 14.66], [6.71, 5.86, 14.64], [4.19, 7.33, 14.65], [5.02, 5.84, 15.88], [2.5, 7.32, 15.89], [7.56, 4.4, 15.88], [3.36, 5.86, 17.12], [5.88, 7.32, 17.1], [5.88, 4.4, 17.12], [1.34, 2.14, 0.3], [2.6, -0.03, 0.32], [5.12, -0.04, 0.26], [3.84, 2.15, 0.31], [2.66, 1.38, 2.37], [1.4, 3.57, 2.37], [-1.13, 3.56, 2.37], [0.14, 1.38, 2.36], [1.48, 0.62, 4.42], [0.2, 2.8, 4.44], [2.73, 2.8, 4.43], [4.0, 0.59, 4.4], [2.8, -0.16, 6.49], [1.54, 2.05, 6.5], [4.07, 2.0, 6.41], [5.32, -0.2, 6.45], [1.66, 3.45, 8.67], [2.9, 1.31, 8.55], [0.35, 1.28, 8.54], [-0.98, 3.42, 8.59], [4.16, 0.48, 10.53], [1.75, 0.78, 10.62], [0.3, 2.7, 10.53], [-1.19, 6.52, 0.3], [0.07, 4.35, 0.32], [2.59, 4.34, 0.27], [1.32, 6.53, 0.32], [0.14, 5.76, 2.38], [-1.12, 7.95, 2.35], [-3.66, 7.95, 2.36], [-2.39, 5.74, 2.35], [-1.06, 4.97, 4.42], [-2.32, 7.17, 4.38], [0.21, 7.18, 4.42], [1.46, 4.99, 4.47], [0.26, 4.21, 6.55], [-0.98, 6.39, 6.46], [1.53, 6.4, 6.56], [2.79, 4.22, 6.51], [-0.87, 7.84, 8.45], [0.28, 5.65, 8.64], [-2.2, 5.56, 8.44], [-3.37, 7.78, 8.42], [0.43, 7.22, 10.68], [1.36, 4.99, 10.68], [-1.02, 4.73, 10.79], [3.86, 6.52, 0.3], [5.13, 4.35, 0.31], [7.65, 4.34, 0.26], [6.37, 6.53, 0.32], [5.19, 5.75, 2.37], [3.93, 7.94, 2.36], [1.4, 7.95, 2.37], [2.66, 5.75, 2.37], [3.99, 4.98, 4.42], [2.72, 7.17, 4.44], [5.25, 7.15, 4.42], [6.54, 4.99, 4.4], [5.35, 4.21, 6.41], [4.04, 6.38, 6.5], [6.59, 6.4, 6.49], [7.88, 4.23, 6.45], [4.11, 7.78, 8.52], [5.37, 5.57, 8.55], [2.88, 5.56, 8.68], [1.61, 7.88, 8.58], [5.27, 6.85, 10.58], [6.69, 4.84, 10.54], [5.68, 2.51, 10.36], [2.84, 7.1, 10.53], [3.58, 3.69, 10.9]]}, "notes_on_the_results": {"doubts": ["For Ta on a site, at the interface: in its lowest form the two sides have sheared by 0.5 Å, which one defect couldn't do to a wide interface, so its energy depends on the cell's coverage.", "For Ta in place of Cu, with one Cu vacancy, at the interface: in this narrow cell it can travel through its periodic image, by a closed row of displaced atoms or by leaving a part of itself behind, which is no lone defect's route. Such forms, and the hops whose proposed paths do so, were set aside. ", "For Ta in place of Cu, with one Cu vacancy, at the interface: in its lowest form the two sides have sheared by 0.4 Å, which one defect couldn't do to a wide interface, so its energy depends on the cell's coverage."]}, "run_times": ["search for forms and paths on the learned potential PET-MAD, 28 runs (107 to 147 atoms): 2 to 5,615 s each on 8 vCPUs (AMD EPYC, Intel Xeon).", "search for forms and paths on the learned potential PET-MAD, 3 runs (146 to 148 atoms): 1,528 to 3,557 s each on 16 vCPUs (Intel Xeon).", "force constants on the learned potential PET-MAD, from which DFT's optimiser starts, 15 runs (146 to 147 atoms): 44 to 244 s each on 8 vCPUs (AMD EPYC, Intel Xeon).", "r²SCAN relaxations of forms, paths and saddles in the DFT code, 24 runs (146 to 147 atoms): 14 to 357 s each on one H100.", "r²SCAN single point, with a search for lower electronic states, in the DFT code, 9 runs (108 to 147 atoms): 28 to 47 s each on one H100.", "PBEsol stresses of the perfect crystal, for its lattice, in the DFT code (1 atoms): 4 s on 16 vCPUs (AMD EPYC).", "PBEsol single point, with a search for lower electronic states, in the DFT code, 7 runs (108 to 147 atoms): 23 to 39 s each on one H100.", "RPBE stresses of the perfect crystal, for its lattice, in the DFT code (1 atoms): 5 s on 16 vCPUs (AMD EPYC).", "RPBE single point, with a search for lower electronic states, in the DFT code, 7 runs (108 to 147 atoms): 26 to 43 s each on one H100.", "r²SCAN relaxations of forms, paths and saddles in the DFT code, 8 runs (107 to 108 atoms): 246 to 1,042 s each on 16 vCPUs (AMD EPYC, AMD EPYC 9755, Intel Xeon 6975P-C, Intel Xeon Platinum 8488C).", "r²SCAN single point, with a search for lower electronic states, in the DFT code, 5 runs (107 atoms): 434 to 707 s each on 16 vCPUs (AMD EPYC, Intel Xeon, Intel Xeon 6975P-C).", "PBEsol single point, with a search for lower electronic states, in the DFT code, 3 runs (107 atoms): 462 to 711 s each on 16 vCPUs (AMD EPYC 9755, Intel Xeon 6975P-C, Intel Xeon Platinum 8488C).", "RPBE single point, with a search for lower electronic states, in the DFT code, 3 runs (107 atoms): 491 to 637 s each on 16 vCPUs (AMD EPYC 9755, Intel Xeon 6975P-C)."]}